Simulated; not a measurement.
{"formula": "Hf3Ni12Zn", "space_group": "P4/mmm", "property": "plasma frequency and Fermi velocity", "method": {"name": "r²SCAN", "program": "The DFT code and BoltzTraP2 26.3.1", "known_error": "In our tests on 28 metals, its plasma frequencies missed the measured ones by 13% in the median and were mostly too high, most of all in the magnets Fe and FeSn, at 1.7 and 2.6 times the measured."}, "notes": ["BoltzTraP2 interpolated the bands from 693 irreducible k-points. The sums over the Fermi surface are at 300 K, without spin–orbit coupling. The plasma frequency is Drude's, unscreened. All electrons are taken to have one mean free path λ, which isn't calculated. Correlations that make electrons heavier are left out.", "These are the figures of the magnetic order that is given, and can change much with that order.", "The remaining notes are on the crystal's structure and ground state.", "r²SCAN can give a metal moments that are too large, or that the real one lacks, and can choose the wrong order."], "caution": "The crystal's structure or ground state is in some doubt; see the notes after the results.", "structure": {"cell": {"a": 3.673, "c": 14.464}, "sites": [["Hf", "1a", 0, 0, 0], ["Hf", "2g", 0, 0, 0.2585], ["Ni", "1c", 0.5, 0.5, 0], ["Ni", "1d", 0.5, 0.5, 0.5], ["Ni", "2h", 0.5, 0.5, 0.2549], ["Ni", "4i", 0, 0.5, 0.1278], ["Ni", "4i", 0, 0.5, 0.3848], ["Zn", "1b", 0, 0, 0.5]], "relaxed_in": "r²SCAN", "starting_structure": "a calculated one from the Alexandria database"}, "values": {"plasma_frequency_eV": 2.4, "rms_fermi_velocity_1e5_m_per_s": 3.33, "resistivity_times_mean_free_path_1e-16_ohm_m2": 34.3, "lowest_plasma_frequency_eV": 1.12, "highest_plasma_frequency_eV": 2.83, "resistivity_times_mean_free_path_along_best_axis_1e-16_ohm_m2": 24.7, "resistivity_times_mean_free_path_along_worst_axis_1e-16_ohm_m2": 155, "spin_polarisation_of_current_percent": -5}, "ground_state": {"method": "r²SCAN", "program": "dft", "energy_above_hull_meV_per_atom": 17, "magnetic_order": "ferromagnetic", "kind_of_order_is_decided_in_this_method": false}, "notes_on_the_results": {"notes": ["The plasma frequency is 2.83 eV in the ab plane and 1.12 along c, with a root mean square of 2.40.", "The resistivity times λ is 24.7 × 10⁻¹⁶ Ω m² in the ab plane and 155 along c, with a harmonic mean of 34.3.", "The mean plasma frequency is 1.65 eV for the majority spin and 1.74 eV for the minority spin, which add in squares. In these sums the two spins have 0.05 and 0.19 states per eV and atom, with root-mean-square velocities of 5.04 and 2.71 × 10⁵ m/s. With one relaxation time, the current's spin polarisation is 5%, in favour of the minority spin.", "The remaining notes are on the crystal's structure and ground state.", "The magnetic order is undecided, since the lowest states are too close to rank with confidence."]}, "run_times": {"this_property": ["r²SCAN single point with band energies, 12 runs (16 atoms, 1,296 k-points, spin-polarised): from 37 s (bands at 56 k-points) to 4.4 min (bands at 160 k-points) on 16 vCPUs, summing to 18 min.", "BoltzTraP2, band interpolation and Boltzmann transport, 4 runs (16 atoms, 23 bands): from 10 s (112 irreducible k-points) to 16 s (693 irreducible k-points) on 4 vCPUs (AMD EPYC), summing to 48 s.", "Together these used 5.0 vCPU-hours."]}}